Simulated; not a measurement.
{"formula": "La6SbP2Te3", "space_group": "C2/m", "property": "Bader charges", "method": {"name": "r²SCAN+rVV10, with Bader's analysis of the density", "program": "our DFT code", "known_error": "In our tests on over 100 crystals, our DFT code's and VASP's mean charges of an element differed by 0.01 e in the median, and by about 0.3 e at most, in perchlorates, where our DFT code's match a calculation with all the electrons."}, "notes": ["A Bader charge is not an oxidation state: in a salt it's usually smaller, and in an alloy it also counts how the atoms share the space.", "Our own script averages the atoms' charges, and gives any maximum of the density on a bond between two like atoms of a non-metal or metalloid to those atoms.", "Electrons between the atoms, as in an electride, count as an atom's unless the density has a maximum there.", "The values leave out spin–orbit coupling."], "values": {"mean_charges_e": {"La": 1.58, "Sb": -1.65, "P": -1.9, "Te": -1.35}, "mean_basin_volumes_Å3": {"La": 23.9, "Sb": 41.9, "P": 34.0, "Te": 42.8}}, "structure": {"cell": {"a": 19.641, "b": 4.435, "c": 9.053, "beta": 104.54}, "sites": [["La", "4i", 0.1684, 0, 0.1115], ["La", "4i", 0.1749, 0, 0.566], ["La", "4i", 0.488, 0, 0.7468], ["Sb", "2a", 0, 0, 0], ["P", "4i", 0.3313, 0, 0.6641], ["Te", "2c", 0, 0, 0.5], ["Te", "4i", 0.3374, 0, 0.1667]], "relaxed_in": "r²SCAN+rVV10", "starting_structure": "a calculated one from the Alexandria database"}, "ground_state": {"method": "r²SCAN+rVV10", "program": "our DFT code", "energy_above_hull_meV_per_atom": 13, "magnetic_order": "none"}, "repeats": [{"of": "Bader's analysis", "report": ["The program critic2 divided VASP's r²SCAN+rVV10 density of our DFT code's structure among the atoms by Bader's method.", "Bader charges, in e, as each element's mean: La +1.57, Sb −1.63, P −1.88 and Te −1.33."]}], "run_times": {"this_property": ["Our DFT code, r²SCAN+rVV10 single point with Bader charges (12 atoms, 270 k-points): 21 s on 16 vCPUs (AMD EPYC)."]}}